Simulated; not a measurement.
{"formula": "CaAl2O4", "space_group": "P2_1/m", "property": "point defect", "of": {"defect": "Ca on Al's site", "site": ["Al", "2e", 0.3464, 0.25, 0.8712]}, "method": {"name": "r²SCAN supercell at one k-point, searched from several starting structures in PBEsol, relaxed in VASP, given its energies by single points in our DFT code, corrected for its size, and set against HSE06's band edges", "program": "VASP 6.6.1 for the supercells' structures, with our DFT code for their energies, our DFT code for the band edges and the permittivity, and pydefect 0.10.1 for the correction", "known_error": "This sort of defect wasn't checked systematically, but donors' levels deeper than 0.1 eV were 0.4 eV from measured ones on average, and anion vacancies' 0.6 eV, and localised holes were up to 0.8 eV too deep; formation energies were 0.5 eV off for Schottky and Frenkel pairs, nearly all in halides, and a like calculation of neutral oxygen vacancies was 0.8 eV off. All those tests but the oxygen vacancies' had VASP's energies for the supercells, and not our DFT code's. The cells weren't relaxed again in our DFT code, which would usually change the energies only slightly. A capture's relaxation and emission peak are more sensitive to that."}, "notes": ["The remaining notes are on the crystal's structure and ground state.", "The gap in r²SCAN is typically 20 to 30% too narrow, by our tests."], "caution": "Some of these results are doubtful; see the notes after them.", "values": {"host_band_gap_eV": 6.88, "stable_charges": [0, -1], "further_charges_may_be_stable": true, "transition_levels": [{"charges": "0/-1", "above_valence_band_eV": 1.6, "below_conduction_band_eV": 5.28, "kind": "hole localised at the defect"}], "formation_energy_with_fermi_level_at_valence_band_top_eV": {"0": 3.03, "-1": 4.63}, "formation_energy_with_fermi_level_in_mid_gap_eV": 1.19, "growth_for_these_energies": {"favours_the_defect": "most", "chemical_potentials_from_elements_at_0_K_eV": {"Ca": -5.39, "Al": -6.75}, "in_equilibrium_with": ["O₂ gas at 1000 K and 1 bar", "solid Ca₅Al₆O₁₄ from the Materials Project"]}, "opposite_growth": {"chemical_potentials_from_elements_at_0_K_eV": {"Ca": -1.23, "Al": 0.0}, "in_equilibrium_with": ["elemental Al", "solid Al₂O₃ from the Materials Project"], "adds_to_formation_energy_eV": 2.58}, "unpaired_electrons": {"0": 1, "-1": 0}, "capture_of_a_carrier": {"charge_before": 0, "captures": "electron", "zero_phonon_line_eV": 5.28, "relaxation_energy_eV": 1.3, "mean_phonon_energy_meV": 75, "huang_rhys_factor": 17.2, "classical_barrier_to_nonradiative_capture_eV": 3.06, "emission_peak_if_radiative_eV": 3.99, "emission_width_at_300_K_eV": 0.78}}, "structure": {"cell": {"a": 5.559, "b": 3.762, "c": 7.052, "beta": 101.4}, "sites": [["Ca", "2e", 0.2312, 0.25, 0.4282], ["Al", "2e", 0.3464, 0.25, 0.8712], ["Al", "2e", 0.8442, 0.25, 0.8877], ["O", "2e", 0.0424, 0.25, 0.6969], ["O", "2e", 0.1433, 0.25, 0.0746], ["O", "2e", 0.5568, 0.25, 0.6934], ["O", "2e", 0.6421, 0.25, 0.0715]], "relaxed_in": "r²SCAN", "starting_structure": "a calculated one from the Materials Project"}, "ground_state": {"method": "r²SCAN", "program": "our DFT code", "energy_above_hull_meV_per_atom": 0, "magnetic_order": "none"}, "notes_on_the_results": {"notes": ["Charges from +1 to −1 were calculated, in a supercell of 112 atoms whose images lie 11.0 Å apart. There, at one mean-value k-point, away from Γ, VASP relaxed seven defect structures with PBEsol, and then, with r²SCAN, the best at each charge that the defect held. A relaxation stops, often at its first step in the second functional, once it is predicted to gain under 4 meV more in the first or 8 meV in the second, and that gain is counted. One that runs out of steps may have up to 50 meV left. The size correction (after Kumagai and Oba) uses a static permittivity of 8.9 to 10.4 by axis. Of two sites it is on the one that is lowest at a charge of −1, by 1.07 eV in PBEsol. Its other charges were started only there, and on another site its levels may differ.", "Aligned by the mean electrostatic potential, HSE06's valence-band top lies 0.81 eV below r²SCAN's, and its conduction-band bottom 0.36 eV above r²SCAN's, whose gap is 5.71 eV with the supercell's settings. Unless it is said below, a deep level stays put while those edges move, so its depth changes by that edge's shift.", "The formation energies and levels are from single points in our DFT code with r²SCAN, at the same k-point, on the structures that VASP relaxed: the perfect cell's and the defect's at charges of +1, 0 and −1, and also as the trapped hole distorts it. The elements' energies are our DFT code's too, as the chemical potentials are. The structures, the spins, the orbitals that decide which states count and the relaxation that follows a capture are VASP's. So are r²SCAN's own gap and band edges above, and the energy by which the perfect crystal traps a carrier, which therefore compares only roughly with the energies here.", "At the level (0/−1) the hole is localised on a single O (one with 3 Al and 1 Ca neighbours). Its energy is taken from the orbital that it empties, in the distorted cell with that orbital filled, since r²SCAN would spread it out, and moves with the valence-band top from r²SCAN to HSE06. It isn't known whether the defect can turn positive, since no starting structure put a second hole into the first one's distortion.", "At a charge of −1, it has 6 O at 2.13 to 2.27 Å, where Al had 6 O at 1.88 to 1.99 Å. At a charge of 0 the defect has the localised hole. 77% of its orbital is on one O. The O's 3 bonds to Al, of 1.90 Å, lengthen by between 0.12 and 0.15 Å, and its bond to Ca, of 2.25 Å, lengthens by 0.08 Å.", "At a charge of 0 the defect can capture an electron from the conduction-band bottom, which frees 5.28 eV. The atoms then move, by 1.5 amu^½ Å in mass-weighted distance, and give 1.30 eV to phonons, so the emission peaks at 3.99 eV. Of that relaxation, 0.41 eV is the correction for the cell's size, mostly for the ions' polarisation beyond it. The motion and its forces are only those within the cell. By the forces that set off that motion, the phonons' mean energy is 75 meV, and so the Huang–Rhys factor is 17. That makes the band 0.74 eV wide at half its height in the cold, and 0.78 eV at 300 K. The two states' parabolas cross 3.1 eV up, which is the classical barrier to capture without light. Any error in HSE06's gap passes into these energies. Stiff modes rule the phonons' mean energy, so the Huang–Rhys factor is a lower bound. The electron is taken from its band's edge, though by this method it first traps itself in this crystal, by 0.47 eV, which would lower the zero-phonon line by as much. In our tests in GaN, this method's emission peaks were 0.15 to 0.9 eV too low.", "By this method a hole also traps itself in the perfect crystal, by 0.69 eV, so no more than the rest of its depth binds it to the defect.", "O₂ is taken as no richer than at 1000 K and 1 bar, and all else is at 0 K. With the Fermi level less than 2.25 eV below the conduction-band bottom its energy is below zero, so it would form until it had pushed the Fermi level back.", "Only the nearest neighbours are listed, so longer bonds may be left out. HSE06 often makes so wide a gap too narrow, by a few tenths of an eV or, in the widest, by over 2 eV, so levels may lie further from one edge or both than is given, and one just inside the true gap may be missed. The edges' error also passes into the formation energies of charged states, and of those with a shallow or localised carrier."]}, "run_times": {"this_property": ["Our DFT code, r²SCAN single point, 6 runs: from 4 s (14 atoms, 60 k-points) to 83 s (112 atoms, 1 k-point, spin-polarised) on 4 vCPUs, summing to 4.8 min.", "Our DFT code, HSE06 single point with band energies (14 atoms, 36 k-points, bands at 4 k-points): 27 s on 16 vCPUs (AMD EPYC).", "Our DFT code, r²SCAN single point with band energies, 2 runs (14 atoms, 128 k-points): 10 s (bands at 4 k-points) and 12 s (bands at 18 k-points) on 4 vCPUs.", "Our DFT code, r²SCAN DFPT Γ-point phonons, permittivity and Born charges with their ground state (14 atoms, 60 k-points, further k-points of its own for the field's response): 17 s on 16 vCPUs (AMD EPYC).", "pydefect, finite-size charge corrections, 17 runs: 2 to 5 s each on 4 vCPUs, summing to 46 s.", "Its runs, timed or not, include those on the perfect crystal, and any on an element, but not those behind its hull of competing phases."]}}